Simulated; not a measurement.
{"formula": "C21H15FO2", "space_group": "P2_1", "property": "relaxed structure and formation energy", "method": {"name": "r²SCAN+rVV10", "program": "dft", "known_error": "On molecular and organic crystals with hydrogen in our tests, none with a Hubbard U, it put 14 formation energies 0.1 eV per atom below their measured enthalpies, and made volumes 5% too small, on average. Its competing phases and elements may have used any of our builds. Put on one zero, their energies agreed within 0.13 meV per atom in nine of ten, but about one magnetic run in fifty ended in another state."}, "notes": ["The hull is built from a list of measured and predicted phases of these elements, in the same method. Most of those were relaxed by a learned potential and then loosely by DFT, which in a few left the potential's cell as it was.", "The formation energy leaves out zero-point energy, which matters with so much hydrogen.", "The cohesive energy is relative to free atoms, and not to free molecules.", "An organic compound can lie far above the hull and still keep, since its bonds change only over high barriers.", "The groups are judged by their atoms' distances, and leave out bonds to metals.", "A label such as C1 counts that element's sites, in the structure's order.", "The formation energy is relative to graphite, H₂ molecules, O₂ molecules and F₂ molecules.", "Our list of phases has no other structure of this formula, so none was compared.", "In a crystal of molecules, the gap in r²SCAN+rVV10 was typically 35 to 45% narrower than by G₀W₀ in our tests."], "values": {"formation_energy_eV_per_atom": -0.128, "energy_above_hull_meV_per_atom": 212, "cohesive_energy_eV_per_atom": 5.35, "band_gap_eV": 3.06, "gap_is_direct": true, "least_direct_gap_eV": 3.06, "density_g_per_cm3": 1.43, "volume_Å3_per_atom": 9.46, "magnetic_order": "none", "covalent_groups_of_non_metals_per_formula_unit": {"C21H15FO2": 1}, "dimensions_of_bonding": 0, "is_polar": true, "nearest_neighbours_Å": {"C–H": 1.08, "C–O": 1.22, "C–F": 1.35, "C–C": 1.38}, "neighbours": {"C1, C2, C3, C5, C8, C9, C11, C12, C14, C15, C17 and C20": "1 H at 1.08 to 1.09 Å and 2 C at 1.38 to 1.41 Å (C–C–C 117 to 122°)", "C4": "1 F at 1.35 Å and 2 C at 1.38 Å", "C6 and C19": "1 O at 1.22 to 1.35 Å and 2 C at 1.39 to 1.55 Å", "C7, C13, C16 and C21": "3 C at 1.39 to 1.52 Å", "C10": "1 O at 1.46 Å and 3 C (1 at 1.51, 1 at 1.52 and 1 at 1.55 Å)", "C18": "3 H at 1.09 Å and 1 C at 1.50 Å", "H1, H2, H3, H4, H5, H6, H7, H8, H9, H10, H11, H12, H13, H14 and H15": "1 C at 1.08 to 1.09 Å", "O1": "2 C at 1.35 and 1.46 Å (109° apart)", "O2": "1 C at 1.22 Å", "F": "1 C at 1.35 Å"}, "lowest_mixture_of_other_formulas": [{"formula": "C", "share_of_atoms": 0.474}, {"formula": "CH4", "space_group": "I-43m", "share_of_atoms": 0.321, "formation_energy_eV_per_atom": -0.258, "structure_is_from": "the Materials Project"}, {"formula": "(H3O)F", "space_group": "Pnma", "share_of_atoms": 0.128, "formation_energy_eV_per_atom": -1.363, "structure_is_from": "the Materials Project"}, {"formula": "H2O", "space_group": "R-3", "share_of_atoms": 0.077, "formation_energy_eV_per_atom": -1.067, "structure_is_from": "the Materials Project"}], "energy_above_that_mixture_meV_per_atom": 212}, "structure": {"cell": {"a": 6.118, "b": 15.113, "c": 8.036, "beta": 96.58}, "sites": [["C", "2a", -0.013, 0, 0.2657], ["C", "2a", 0.0236, 0.7678, 0.7952], ["C", "2a", 0.0367, 0.3536, 0.2505], ["C", "2a", 0.0588, 0.5119, 0.9056], ["C", "2a", 0.0875, 0.049, -0.0043], ["C", "2a", 0.1082, 0.9006, 0.6616], ["C", "2a", 0.1922, 0.0277, 0.3407], ["C", "2a", 0.2202, 0.7294, 0.7554], ["C", "2a", 0.2115, 0.1669, 0.6247], ["C", "2a", 0.2629, 0.0129, 0.5252], ["C", "2a", 0.292, 0.0756, 0.0731], ["C", "2a", 0.2839, 0.2441, 0.7062], ["C", "2a", 0.3061, 0.8641, 0.6238], ["C", "2a", 0.344, 0.0652, 0.2445], ["C", "2a", 0.3638, 0.7771, 0.6691], ["C", "2a", 0.3555, 0.0958, 0.6132], ["C", "2a", 0.3545, 0.6827, 0.2383], ["C", "2a", 0.4209, 0.8363, 0.1327], ["C", "2a", 0.4203, 0.9319, 0.5407], ["C", "2a", 0.426, 0.6045, 0.3188], ["C", "2a", 0.4972, 0.7533, 0.2229], ["H", "2a", 0.0434, 0.0561, 0.8622], ["H", "2a", 0.0419, 0.1615, 0.5686], ["H", "2a", 0.0846, 0.2287, 0.136], ["H", "2a", 0.1349, 0.4717, 0.6622], ["H", "2a", 0.1885, 0.3828, 0.2201], ["H", "2a", 0.1705, 0.2989, 0.7128], ["H", "2a", 0.1836, 0.6889, 0.1857], ["H", "2a", 0.2574, 0.6621, 0.7948], ["H", "2a", 0.2426, 0.8436, 0.1247], ["H", "2a", 0.3102, 0.5511, 0.3295], ["H", "2a", 0.4099, 0.1044, -0.0021], ["H", "2a", 0.4644, 0.8359, 0.0043], ["H", "2a", 0.4978, 0.8944, 0.1943], ["H", "2a", 0.5167, 0.7491, 0.6365], ["H", "2a", 0.5036, 0.0848, 0.3056], ["O", "2a", 0.074, 0.9846, 0.6071], ["O", "2a", 0.4008, 0.4298, 0.5112], ["F", "2a", 0.2581, 0.4862, 0.9801]], "relaxed_in": "r²SCAN+rVV10", "before_relaxation": {"source": "a measured one from the Crystallography Open Database", "space_group": "P2_1", "cell": {"a": 6.266, "b": 15.446, "c": 8.18, "beta": 94.21}, "sites": [["C", "2a", 0.0023, 0, 0.2843], ["C", "2a", 0.0102, 0.7694, 0.7828], ["C", "2a", 0.0412, 0.3549, 0.2524], ["C", "2a", 0.0406, 0.5111, 0.8826], ["C", "2a", 0.1018, 0.047, 0.0171], ["C", "2a", 0.1076, 0.9014, 0.6649], ["C", "2a", 0.1995, 0.0269, 0.353], ["C", "2a", 0.2007, 0.7317, 0.7395], ["C", "2a", 0.2254, 0.1649, 0.629], ["C", "2a", 0.2672, 0.0122, 0.5339], ["C", "2a", 0.2979, 0.0733, 0.0876], ["C", "2a", 0.2982, 0.2396, 0.7079], ["C", "2a", 0.2985, 0.8652, 0.6237], ["C", "2a", 0.3473, 0.064, 0.2545], ["C", "2a", 0.3468, 0.7786, 0.6597], ["C", "2a", 0.3583, 0.0934, 0.6186], ["C", "2a", 0.361, 0.6752, 0.2353], ["C", "2a", 0.4138, 0.8274, 0.1358], ["C", "2a", 0.4163, 0.9322, 0.5441], ["C", "2a", 0.4312, 0.5992, 0.3136], ["C", "2a", 0.4929, 0.746, 0.2222], ["H", "2a", 0.0668, 0.0535, 0.904], ["H", "2a", 0.0841, 0.1625, 0.5819], ["H", "2a", 0.0866, 0.2355, 0.1623], ["H", "2a", 0.0993, 0.475, 0.6511], ["H", "2a", 0.1691, 0.3801, 0.2221], ["H", "2a", 0.205, 0.287, 0.7145], ["H", "2a", 0.219, 0.6783, 0.1898], ["H", "2a", 0.229, 0.6734, 0.7656], ["H", "2a", 0.2587, 0.829, 0.131], ["H", "2a", 0.3373, 0.5522, 0.3208], ["H", "2a", 0.399, 0.0978, 0.0217], ["H", "2a", 0.4607, 0.8282, 0.0254], ["H", "2a", 0.471, 0.8776, 0.1955], ["H", "2a", 0.475, 0.7534, 0.6301], ["H", "2a", 0.4807, 0.0827, 0.3015], ["O", "2a", 0.0803, 0.9859, 0.6189], ["O", "2a", 0.4079, 0.4291, 0.5087], ["F", "2a", 0.2339, 0.4854, 0.9511]]}}, "measured": ["Measured at 205 K: a = 6.266 Å, b = 15.446 Å, c = 8.180 Å and β = 94.21° (Zhang et al., Organic letters, 2017; COD 1546217). The relaxed volume is 6.5% smaller. In the measured cell, the relaxed fractional coordinates put every atom but H within 0.28 Å of its measured place, and every H within 0.37 Å. A measured place of H is often rough, above all where it was found with X-rays, which hardly see H and put it too near the atom that it is bonded to."], "notes_on_the_results": {"notes": ["DFT reaches this structure both by itself and after a learned potential has taken the relaxation's first steps. No distortion of lower symmetry was looked for, except any that an order of spins or orbitals brings, so the crystal may be unstable against one.", "Its volume ends 7% smaller than in the measured structure from which it began. The calculation leaves out thermal and zero-point expansion.", "The strongest bonds, judged by their lengths, form separate C₂₁H₁₅O₂F groups, and the shortest contact between those is H–H at 2.10 Å. Between atoms other than H it is O–O at 3.06 Å.", "No moments survive from a start with parallel spins.", "The band gap is direct, at a point near k = (0.43, 0.08, 0.04). The valence bands are as high at a point near k = (0.34, 0.01, 0.11), to within 0.01 eV. Here k is in the reciprocal axes of the conventional cell."]}, "run_times": {"relaxation_and_ground_state": ["The learned potential PET-MAD, first guess at the structure, which DFT may not use (78 atoms): 66 s on 4 vCPUs (AMD EPYC).", "r²SCAN+rVV10 single point, 2 runs (78 atoms, 12 k-points, spin-polarised): 33 to 41 s each on 16 vCPUs (Intel Xeon).", "r²SCAN+rVV10 relaxation, 4 runs (78 atoms): from 22 s (12 k-points, 2 steps) to 84 s (12 k-points, 14 steps) on 16 vCPUs (Intel Xeon), summing to 3.8 min.", "r²SCAN+rVV10 single point with band energies, 3 runs (78 atoms, 12 k-points): from 35 s (bands at 15 k-points) to 79 s (bands at 46 k-points) on 16 vCPUs (Intel Xeon), summing to 3.1 min.", "Together these used 2.2 vCPU-hours."]}}